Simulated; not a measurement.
{"formula": "C6H6N2O", "space_group": "P2_1/c", "property": "band gap", "method": {"name": "HSE06, without phonons or spin–orbit coupling, but for the values that name the coupling", "program": "dft", "known_error": "In our tests on crystals of molecules or rare-gas atoms, HSE06's gap was 2 to 4.6 eV narrower than our G₀W₀'s and 3.8 narrower than one measured band gap, though 0.3 above one edge of absorption."}, "notes": ["Coordinates of k are in the reciprocal axes of the conventional cell."], "values": {"band_gap_eV": 4.72, "gap_type": "indirect", "valence_top_at": "Γ", "conduction_bottom_at": "zone-boundary point k = (0.5, 0, 0)", "least_direct_gap_eV": 4.85, "least_direct_gap_at": "Γ", "band_gap_with_spin_orbit_eV": 4.72}, "structure": {"cell": {"a": 3.745, "b": 15.433, "c": 9.282, "beta": 97.02}, "sites": [["C", "4e", 0.0154, 0.008, 0.2802], ["C", "4e", 0.0376, 0.1608, 0.8077], ["C", "4e", 0.1541, 0.6419, 0.827], ["C", "4e", 0.1671, 0.0174, 0.8522], ["C", "4e", 0.1729, 0.5559, 0.8715], ["C", "4e", 0.3331, 0.7082, 0.9285], ["H", "4e", 0.0294, 0.0757, 0.3115], ["H", "4e", 0.0744, 0.2271, 0.8457], ["H", "4e", 0.295, 0.5307, 0.4266], ["H", "4e", 0.3102, 0.5416, 0.9781], ["H", "4e", 0.3906, 0.7061, 0.2637], ["H", "4e", 0.4606, 0.1698, 0.059], ["O", "4e", 0.4064, 0.6899, 0.059], ["N", "4e", 0.1981, 0.1001, 0.8955], ["N", "4e", 0.4086, 0.7149, 0.3728]], "relaxed_in": "r²SCAN+rVV10", "starting_structure": "a measured one from the Crystallography Open Database"}, "ground_state": {"method": "r²SCAN+rVV10", "program": "dft", "energy_above_hull_meV_per_atom": 178, "band_gap_eV": 3.71, "magnetic_order": "none"}, "notes_on_the_results": {"notes": ["Spin–orbit coupling doesn't change the gap in r²SCAN on this structure, and so is taken not to change HSE06's."]}, "run_times": {"this_property": ["HSE06 single point with band energies (60 atoms, 10 k-points, bands at 8 k-points): 42 s on 16 vCPUs (Intel Xeon).", "r²SCAN single point, 2 runs (60 atoms): 10 s (20 k-points) and 24 s (72 k-points) on 16 vCPUs (Intel Xeon).", "r²SCAN single point with band energies, 3 runs (60 atoms, 20 k-points): from 16 s (bands at 30 k-points) to 61 s (bands at 67 k-points) on 16 vCPUs (Intel Xeon), summing to 95 s.", "r²SCAN+SOC single point with band energies (60 atoms, 20 k-points, with a search for the band edges over many further k-points): 42 s on 16 vCPUs (Intel Xeon).", "Together these used 57 vCPU-minutes.", "Of these, the runs added for a study of the band edges with spin–orbit coupling (methods run: r²SCAN, r²SCAN+SOC) used 46 vCPU-minutes.", "A calculation may also rest on runs that weren't added for it."]}}